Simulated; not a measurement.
{"formula": "Na2ZnNiF6", "space_group": "P2_1/c", "property": "electric field gradients and quadrupole couplings", "method": {"name": "r²SCAN+U (U = 2.4 eV on Ni)", "program": "our DFT code", "known_error": "In our tests on 74 crystals, none a known magnet or with a U, 83 quadrupole couplings lay typically 10% from the measured ones, but small ones can be far off, and in four salts with nearly degenerate d orbitals Fe's Mössbauer splittings were mostly 1.6 to 3 times too large."}, "notes": ["The gradients are for atoms at rest. Vzz is the tensor's principal value of largest size. A coupling is the size of eQVzz/h, for the isotope's tabulated quadrupole moment Q (Stone, IAEA, INDC(NDS)-0833, 2021). A site's number counts its element's sites in the structure's order.", "The gradient at Ni is less sure than the known error says. In our repeats of gradients over 0.3 × 10²¹ V/m² that passed our other checks, our DFT code's and VASP's sizes differed by over a quarter at 17 of 48 sites of Ni and 12 of 44 of Ir, against 4% of all others.", "The gradients are those of the magnetic state, whose order, uneven filling of the orbitals or slight distortion can give a site a gradient or an asymmetry that the structure's symmetry forbids. Where it makes a site's atoms differ, the largest is given. An NQR line leaves out the hyperfine field of that order, which would split it.", "The remaining notes are on the crystal's structure and ground state.", "In our tests on five chlorides and bromides, the gap in r²SCAN with a U was up to 1.5 eV too narrow. We have tested no fluoride, whose gap may be several eV too narrow.", "r²SCAN+U can choose the wrong magnetic order, or give one to a crystal that really has none."], "caution": "Some of these results are doubtful; see the notes after them.", "values": {"sites": {"Na": {"Vzz_1e21_V_per_m2": -0.63, "asymmetry": 0.48, "Vzz_axis": "at 67° to its shortest bond (to F)", "isotope": "23Na", "quadrupole_coupling_size_MHz": 1.58, "highest_NQR_line_MHz": 0.818}, "Zn": {"Vzz_1e21_V_per_m2": -0.42, "asymmetry": 0.84, "isotope": "67Zn", "quadrupole_coupling_size_MHz": 1.25, "highest_NQR_line_MHz": 0.338}, "Ni": {"Vzz_1e21_V_per_m2": -0.055, "asymmetry": 0.4, "isotope": "61Ni", "quadrupole_coupling_size_MHz": 0.216, "highest_NQR_line_MHz": 0.111}, "F1": {"Vzz_1e21_V_per_m2": 8.45, "asymmetry": 0.2}, "F2": {"Vzz_1e21_V_per_m2": 8.52, "asymmetry": 0.09}, "F3": {"Vzz_1e21_V_per_m2": 8.49, "asymmetry": 0.09}}}, "structure": {"cell": {"a": 5.346, "b": 5.561, "c": 9.355, "beta": 124.76}, "sites": [["Na", "4e", 0.2679, 0.0614, 0.7501], ["Zn", "2a", 0, 0, 0], ["Ni", "2d", 0.5, 0, 0.5], ["F", "4e", 0.1442, 0.0374, 0.2513], ["F", "4e", 0.2524, 0.6989, 0.0555], ["F", "4e", 0.3616, 0.201, 0.056]], "relaxed_in": "r²SCAN+U (U = 2.4 eV on Ni)", "starting_structure": "a calculated one from the Alexandria database"}, "ground_state": {"method": "r²SCAN+U", "program": "our DFT code", "energy_above_hull_meV_per_atom": 2, "magnetic_order": "antiferromagnetic"}, "notes_on_the_results": {"notes": ["Where the asymmetry is near 1, Vzz's sign and axis say little."]}, "run_times": {"this_property": ["Our DFT code, r²SCAN+U single point with electric field gradients (20 atoms, 180 k-points, spin-polarised): 78 s on 16 vCPUs (Intel Xeon)."]}}